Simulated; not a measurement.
{"property": "capture of carriers at a defect's level", "host": "Hf₀.₅Zr₀.₅O₂ in hafnia's polar orthorhombic form, with Hf and Zr in alternate (001) planes", "formula": "HfZrO4", "space_group": "Pc", "defect": "F on a site of O next to Ta on a site of Hf", "symbol": "F_O–Ta_Hf", "level": "(0/-1)", "lies_on": "site 3 of O's 4 kinds (2 Hf and 2 Zr at a mean 2.19 Å in the crystal)", "method": "Every value is calculated by DFT, and not measured, in our plane-wave PAW DFT code. Each is under its method's name: the screened hybrid HSE06; DD-r²SCAN, which is r²SCAN with a share of 1/ε∞ = 0.205 of unscreened exact exchange; the middle-range hybrid HISS; or plain r²SCAN, whose gap is too narrow. The cell has 144 sites, on r²SCAN's lattice, with one mean-value k-point and smooth cutoffs centred on 510 eV (HSE06 and HISS) and 570 eV (DD-r²SCAN and r²SCAN). Each charge's start came from a search of many sites, shapes and spins in r²SCAN and HSE06, on an earlier build. HSE06 relaxed those starts. To find two states that a downhill path joins, one charge's structure is then given the other charge and relaxed. Each method relaxed both states at those spins, and followed each along the line through the minima, with closed shells kept unpolarised. Lower electronic states were searched for at both minima's structures, and not at the other points. The points take a looser SCF tolerance than the default, which moved a test's energy by under 0.2 meV. Where the carrier leaves its orbital on the defect, the difference of the two curves is extended as a straight line. Levels have Kumagai and Oba's correction (Phys. Rev. B 89, 195205), and count from that method's own band edges. The ions beyond the cell are added, as a second vibration that a point charge displaces, to the relaxation energies, Huang–Rhys factors, light, barriers and cross-sections. Cross-sections follow Alkauskas, Yan and Van de Walle (Phys. Rev. B 90, 075202), on each method's anharmonic curves. All take HSE06's electron–phonon coupling with the bands within 26 meV of the edge, uncorrected for the cell's charge, and a point charge's Sommerfeld factor at HSE06's harmonic mean mass. That analysis is by our own code. There is no spin–orbit coupling, dispersion term, vibrational entropy or narrowing of the gap by vibrations.", "lab_check": {"result": "This kind missed most of the marks that were set before it was compared with measurements. Only its levels passed. The figures are HSE06's, mostly for Si, Ge and GaN, and no gate oxide or silicon nitride was checked.", "levels": "Passed in HSE06 and DD-r²SCAN, and missed in the other two. 55 of 57 were found, and missed by 0.13 eV on average (10% of the gap), and by up to 0.67. DD-r²SCAN's missed by 0.13, HISS's by 0.18 and r²SCAN's by 0.28. Differences within a host missed by 0.14 eV, which is 90% of their mean size, though those over 0.2 eV had the right sign in 93% of pairs. The only three in oxides (Ga₂O₃ and ZnO) were all about 0.4 eV too shallow (34 to 71% of their depth). HSE06's gaps of GaN and AlN are 8% too narrow, and the other hybrids' 5 to 16% too wide. Oxides' gaps may be further off.", "relaxation_energies": "Missed. 20 were too large by 0.17 eV on average (53% of the measured mean), as an offset and not a factor, and the other hybrids' were larger still. In GaN about 0.07 eV of that comes from how the measured ones are defined. Changes within a host were good to 28%, and those over 0.1 eV had the right sign in 96% of pairs. Ten phonon energies were 37% too low, largely as they leave out the ions beyond the cell.", "light": "Missed. All 16 energies were too low, by 0.45 eV on average (17%; DD-r²SCAN's missed by 12% and HISS's by 11%) and by up to 1.3 in ZnO, though changes over 0.2 eV within a host all had the right sign. Ten widths in GaN were within 11% on average, but their order was unreliable.", "cross_sections": "Missed badly. 30 of 44 got a value. The 16 that release under three times their relaxation energy were off by a median factor of 10, and by up to 10⁵. The other 14 were off by a median factor of about 6,000, and by up to 10¹⁰ or more, nearly all too low, as were all 7 at attractive centres.", "barriers": "Missed. The cross-sections' own had a value for only 11, which missed by 0.02 eV on average, or as much as their size. Of the 16 classical barriers on the curves, 8 were under 0.1 eV, and the rest were 0.12 to 2.3 eV. So a high barrier or a small cross-section here doesn't show that the real capture is slow."}, "known_error": "A random sample, of 69 levels of 25 defects, was repeated in HSE06 in a cell about twice as large, at one k-point. In gaps over 2 eV the levels moved by 0.3% of the gap on average, the relaxation energies by 1.5% of their mean and the barriers by 5% of theirs. In narrower gaps those were 1.3%, 7% and 27%, the last mostly in a few cases. Cross-sections typically moved under twofold, but at worst by over 10⁵ (in Ge). By the later, fuller set of those repeats, about one in nine distances between the minima, and one in seven Huang–Rhys factors, moved by 10% or more. Searching 26 crossings in all coordinates changed their barriers by about 20% of their mean, and lowered 5 by over 0.1 eV. In a small cell, VASP's HSE06 repeated 172 sums of the two relaxation energies to 0.3% of their mean in the wider gaps, and to 0.5% in the narrower. In one more it ended in another electronic state, and was 55% higher. A barrier that rests on an extended curve is rough. Searching 61 defects again, with three times the random moves, found a lower state at 7 of their 183 stable charges (4%).", "definitions": "Q is the mass-weighted distance along the straight line from the higher charge's minimum (x = 0) to the lower's (x = 1). A charge's relaxation energy is its energy at the other's structure above its own minimum. Its phonon energy is from the cell's curvature along Q about that minimum, and its Huang–Rhys factor counts the phonons in its relaxation. A barrier on the curves is the least classical energy at which the two states meet, with the carrier at its band's edge. Tunnelling or a crossing off the line can make a real activation energy far lower, and a repulsive centre's field adds to it. Marcus's is (released − λ)²/4λ, for the mean relaxation energy λ, where the two are within twofold. A capture is inverted if it releases more than the final charge's relaxation energy. Light's energies are vertical ones, between the level and that band's edge. They're given where they lie in the gap and both charges keep the carrier on the defect, and don't show that it glows. A width is at half height, for a Gaussian. It takes one vibration along the line for all those in the cell, and so is narrower than they would give wherever soft and stiff ones both take part. A cross-section is for direct capture by many phonons alone, into one final structure, and is the coefficient over √(3kT/m), with the density-of-states mass. It leaves out capture through excited or hydrogen-like states, other vibrations, Auger capture and light, so a real one can be far larger. The carrier is taken to be in its band, though many oxides trap holes by themselves. A host's atom between the sites, with an empty site beside it, has sometimes just swung aside by about 1 Å, with its bonds whole. A small v is a vacancy.", "notes_with_values_in_HSE06_unless_they_name_another_method": ["In this host HSE06 traps a hole with no defect, about 0.35 eV from its band's edge. So a defect binds one only by as much as its level is deeper than that.", "Some of these results are doubtful; see the notes after them."], "band_gap_eV": {"HSE06": 5.62, "DD-r²SCAN": 6.33, "HISS": 6.49, "r²SCAN": 4.47}, "level_above_valence_band_eV": {"HSE06": 4.87, "DD-r²SCAN": 5.24, "HISS": 5.56, "r²SCAN": 4.05}, "distance_between_the_minima_u½Å": {"HSE06": 3.31, "DD-r²SCAN": 3.23, "HISS": 3.2, "r²SCAN": 3.23}, "longest_move_of_an_atom_Å": {"HSE06": 0.31, "DD-r²SCAN": 0.31, "HISS": 0.32, "r²SCAN": 0.3}, "part_of_each_relaxation_energy_from_ions_beyond_the_cell_eV": 0.29, "states": [{"charge": 0, "net_spin_μB": 0, "structure_in_HSE06": "One F lies on a 4-fold site of O, with 2 Zr at 2.16 to 2.32 Å, 1 Hf at 2.23 Å and 6 O at 2.47 to 2.79 Å. One Ta lies 0.79 Å from a 7-fold site of Hf, with 6 O at 1.94 to 2.42 Å and 1 Zr at 2.93 Å. Those two atoms are 3.08 Å apart. Of the host's other atoms, these have drawn together: O–Hf from 3.44 to 2.81 Å.", "relaxation_energy_eV": {"HSE06": 1.12, "DD-r²SCAN": 1.16, "HISS": 1.17, "r²SCAN": 1.07}, "phonon_energy_meV": {"HSE06": 25, "DD-r²SCAN": 27, "HISS": 27, "r²SCAN": 25}, "Huang_Rhys_factor": {"HSE06": 36.0, "DD-r²SCAN": 36.0, "HISS": 36.0, "r²SCAN": 35.0}}, {"charge": -1, "net_spin_μB": 1, "structure_in_HSE06": "One F lies on a 4-fold site of O, with 2 Zr at 2.16 to 2.33 Å, 1 Hf at 2.21 Å and 6 O at 2.46 to 2.78 Å. One Ta lies 0.79 Å from a 7-fold site of Hf, with 6 O at 1.99 to 2.42 Å and 1 Zr at 2.91 Å. Those two atoms are 3.08 Å apart. Of the host's other atoms, these have drawn together: O–Hf from 3.44 to 2.48 Å.", "relaxation_is_a_rough_one_from_an_extended_curve_in": "r²SCAN", "relaxation_energy_eV": {"HSE06": 0.98, "DD-r²SCAN": 1.05, "HISS": 1.08, "r²SCAN": 0.86}, "phonon_energy_meV": {"HSE06": 27, "DD-r²SCAN": 28, "HISS": 29, "r²SCAN": 26}, "Huang_Rhys_factor": {"HSE06": 29.0, "DD-r²SCAN": 30.0, "HISS": 31.0, "r²SCAN": 26.0}}], "electron_capture": {"reaction": "F_O–Ta_Hf(0) + e⁻ → F_O–Ta_Hf(-1)", "centre": "neutral", "energy_released_eV": {"HSE06": 0.75, "DD-r²SCAN": 1.09, "HISS": 0.93, "r²SCAN": 0.41}, "barrier_rests_on_an_extended_curve_in": "DD-r²SCAN", "barrier_on_the_curves_eV": {"HSE06": 0.02, "DD-r²SCAN": 0.0, "HISS": 0.01, "r²SCAN": 0.08}, "Marcus's_barrier_eV": {"HSE06": 0.02, "DD-r²SCAN": 0.0, "HISS": 0.01, "r²SCAN": 0.08}, "absorbed_light_that_frees_the_carrier_eV": {"HSE06": 1.87, "DD-r²SCAN": 2.25, "HISS": 2.11, "r²SCAN": 1.48}, "direct_multiphonon_cross_section_at_300_K_cm²": {"HSE06": 3.5e-15, "DD-r²SCAN": 6.5e-15, "HISS": 4.8e-15, "r²SCAN": 4.3e-16}, "its_range_among_the_hybrids_in_decades": 0.3, "in_HSE06": {"coupling_eV_per_u½Å": 0.014, "coupling_taken_at": "F_O–Ta_Hf(-1)", "Sommerfeld_factor_at_300_K": 1.0, "coefficient_at_300_K_cm³_per_s": 3e-08, "cross_section_cm²": {"150 K": 5.1e-15, "450 K": 2.8e-15}, "its_activation_energy_near_300_K_eV": -0.01}}, "hole_capture": {"reaction": "F_O–Ta_Hf(-1) + h⁺ → F_O–Ta_Hf(0)", "centre": "attractive", "energy_released_eV": {"HSE06": 4.87, "DD-r²SCAN": 5.24, "HISS": 5.56, "r²SCAN": 4.05}, "barrier_rests_on_an_extended_curve_in": "HSE06 and r²SCAN", "barrier_on_the_curves_eV": {"HSE06": "over 2.5", "DD-r²SCAN": "over 2.5", "HISS": "over 2.5", "r²SCAN": "over 2.5"}, "Marcus's_barrier_eV": {"HSE06": "over 2.5", "DD-r²SCAN": "over 2.5", "HISS": "over 2.5", "r²SCAN": 2.48}, "emitted_light_eV": {"HSE06": 3.75, "DD-r²SCAN": 4.08, "HISS": 4.39, "r²SCAN": 2.99}, "its_width_at_0_K_eV": {"HSE06": 0.49, "DD-r²SCAN": 0.5, "HISS": 0.51, "r²SCAN": 0.48}, "absorbed_light_that_frees_the_carrier_eV": {"DD-r²SCAN": 6.29}, "doubts_on_the_cross_section": "In HSE06 the capture releases over three times its relaxation energy, where one vibration gives far too little, and other routes usually take over. An attractive centre often captures much faster through its hydrogen-like states.", "direct_multiphonon_cross_section_at_300_K_cm²": {"HSE06": "under 1e-24", "DD-r²SCAN": "under 1e-24", "HISS": "under 1e-24", "r²SCAN": "under 1e-24"}, "in_HSE06": {"coupling_eV_per_u½Å": 0.0056, "coupling_taken_at": "F_O–Ta_Hf(-1)", "Sommerfeld_factor_at_300_K": 9.0}}, "agreement_between_methods": {"the_level_lies": {"in the gap's upper half": "HSE06, DD-r²SCAN, HISS and r²SCAN"}, "the_lower_barrier_on_the_curves_is": {"the electron's": "HSE06, DD-r²SCAN, HISS and r²SCAN"}, "the_electron's_capture_is": {"not inverted": "HSE06, HISS and r²SCAN", "inverted": "DD-r²SCAN"}, "the_hole's_capture_is": {"inverted": "HSE06, DD-r²SCAN, HISS and r²SCAN"}, "range_of_λ_among_the_hybrids_as_percent_of_its_mean": 7}, "atoms_in_HSE06": {"orbital_that_takes_the_carrier": "By Löwdin's projections at x = 0.5 and one k-point, which can make like atoms differ, it has 58% on Ta1 (mostly d), 10% on Zr3 (mostly d) and 5% on Hf2 (mostly d), and 4% on the half of the atoms that is furthest from the defect.", "bonds_and_near_distances_that_change_most_Å_from_0_to_-1": ["O2–Hf3 2.809 → 2.485", "Zr2–O3 2.335 → 2.130", "O6–Ta1 2.421 → 2.302", "O2–Ta1 1.985 → 2.089", "Zr4–O1 2.999 → 3.102", "O3–Ta1 1.988 → 2.087"], "columns": "atom | place at x = 0, in Å from the defect's middle | move to x = 1, in Å | moments at x = 0 and 1, in μB | Bader charges likewise", "nearest_atoms": ["F1 | 0.62 -1.08 -0.91 | 0.01 -0.03 -0.01 | 0.00 0.00 | -0.82 -0.82", "Ta1 | -0.62 1.08 0.91 | 0.09 -0.04 0.04 | 0.00 0.58 | 2.31 1.94", "O1 | -1.52 2.08 -0.48 | 0.07 0.05 0.05 | 0.00 0.01 | -1.35 -1.35", "O2 | -0.01 1.29 2.79 | -0.16 -0.14 0.22 | 0.00 0.04 | -1.33 -1.36", "O3 | 1.04 1.44 -0.12 | 0.04 -0.03 -0.20 | 0.00 0.04 | -1.37 -1.38", "O4 | -1.88 -0.47 1.62 | -0.01 -0.04 0.02 | 0.00 0.01 | -1.37 -1.37", "Zr1 | -0.94 -1.91 -2.16 | -0.01 0.01 -0.01 | 0.00 0.00 | 2.76 2.75", "Hf1 | 2.14 -1.91 0.49 | 0.01 0.00 -0.02 | 0.00 0.00 | 2.80 2.79", "Zr2 | 1.80 0.51 -2.12 | -0.02 0.02 0.00 | 0.00 0.02 | 2.75 2.74", "O5 | -2.47 2.02 2.04 | 0.02 0.01 0.01 | 0.00 0.01 | -1.39 -1.38", "O6 | 0.75 -0.78 1.64 | -0.02 0.01 -0.04 | 0.00 0.02 | -1.37 -1.39", "O7 | 0.76 -0.85 -3.36 | -0.02 0.00 -0.01 | 0.00 0.00 | -1.38 -1.39", "O8 | 3.10 -0.52 -0.82 | 0.01 -0.01 -0.02 | 0.00 0.00 | -1.39 -1.39", "O9 | 1.26 -3.58 -0.29 | 0.00 -0.01 0.01 | 0.00 0.00 | -1.38 -1.38", "Zr3 | 1.87 0.43 3.03 | -0.07 0.02 -0.01 | 0.00 0.12 | 2.72 2.66", "Hf2 | 2.10 3.19 0.44 | -0.09 -0.08 0.04 | 0.00 0.06 | 2.76 2.71", "Zr4 | -3.47 0.49 -2.11 | 0.00 0.00 -0.01 | 0.00 0.00 | 2.74 2.74", "Hf3 | -0.48 0.50 5.45 | 0.00 0.01 -0.05 | 0.00 0.00 | 2.78 2.78"]}, "curves_in_HSE06": {"columns": "x | Q in u½Å | the cell's energy in eV above its own minimum, of F_O–Ta_Hf(0) | of F_O–Ta_Hf(-1). Brackets mark a point that the curve leaves out, as one charge's electrons are changing their state there or before it, and a dash one that wasn't obtained.", "points": ["-1.67 | -5.52 | 2.635 | –", "-1.26 | -4.16 | 1.421 | –", "-0.84 | -2.77 | 0.609 | –", "-0.41 | -1.35 | 0.142 | (0.884)", "0.00 | 0.00 | 0.000 | 0.699", "0.25 | 0.83 | 0.053 | 0.435", "0.50 | 1.65 | 0.210 | 0.210", "0.75 | 2.48 | 0.471 | 0.056", "1.00 | 3.31 | 0.838 | 0.000", "1.40 | 4.63 | 1.656 | 0.168", "1.75 | 5.78 | 2.630 | 0.627", "2.09 | 6.90 | 3.896 | 1.431", "2.42 | 8.00 | (5.525) | 2.636"]}, "host_crystal": {"primitive_cell_Å": ["0.0000 5.0511 0.0000", "-0.0077 0.0000 5.0781", "5.2654 0.0000 -0.0080"], "supercell_matrix": [[-2, 1, -1], [1, -2, -1], [-1, -2, 1]], "nearest_image_Å": 12.5, "means_over_directions_in_r²SCAN": {"optical_permittivity": 4.88, "static_permittivity": 23.6, "mean_longitudinal_optical_phonon_meV": 83}, "masses_of_one_band_and_valley_in_HSE06": {"electron": {"density_of_states": 1.8, "harmonic_mean": 1.8}, "hole": {"density_of_states": 2.5, "harmonic_mean": 1.7}}}, "notes_on_the_results": {"notes_with_values_in_HSE06_unless_they_name_another_method": ["This F_O–Ta_Hf(0) lies 0.08 eV above the lowest that was found at that charge, which lies on site 2 of O's 4 kinds (2 Hf and 1 Zr at a mean 2.11 Å in the crystal). The level between the two charges' lowest states, which needs a change of site, is at 4.95 eV from the valence band's edge.", "F_O–Ta_Hf(0) is never the lowest charge (a negative U), by at least 0.02 eV: +1 and -2 are equal at 4.90 eV from the valence band's edge, though their lowest states and its own aren't all on one kind of site.", "F_O–Ta_Hf(-1) is never the lowest charge (a negative U), by at least 0.07 eV: +1 and -2 are equal at 4.90 eV from the valence band's edge, though their lowest states and its own aren't all on one kind of site."]}, "run_times": ["HSE06 relaxation and search for lower electronic states in our DFT code, 4 runs (144 atoms): 33 to 56 s each on one H100.", "HSE06 in our DFT code: both charges' relaxations, the points of both curves, and the searches for lower electronic states (144 atoms): 260 s on one H100.", "HSE06 relaxation of the perfect supercell, and band edges in the primitive cell, in our DFT code (144 atoms): 24 s on one H200.", "HSE06 electron–phonon couplings with the band edges in our DFT code (144 atoms): 105 s on one H100.", "DD-r²SCAN in our DFT code: both charges' relaxations, the points of both curves, and the searches for lower electronic states (144 atoms): 425 s on one H100.", "DD-r²SCAN relaxation of the perfect supercell, and band edges in the primitive cell, in our DFT code (144 atoms): 31 s on one H200.", "HISS in our DFT code: both charges' relaxations, the points of both curves, and the searches for lower electronic states (144 atoms): 424 s on one H100.", "HISS relaxation of the perfect supercell, and band edges in the primitive cell, in our DFT code (144 atoms): 34 s on one H200.", "r²SCAN in our DFT code: both charges' relaxations, the points of both curves, and the searches for lower electronic states (144 atoms): 1,665 s on 32 vCPUs (AMD EPYC 9755).", "r²SCAN relaxation of the perfect supercell, and band edges in the primitive cell, in our DFT code (144 atoms): 30 s on 32 vCPUs (AMD EPYC)."]}